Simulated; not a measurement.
{"subject": "A step of wet etching: the Si–H bond of Si(SiH₃)₂(OH)–H, attacked in water by HF with H₃O⁺, with 3 further water molecules", "context": "The cluster is a free molecule that stands for one site of silicon, with no lattice to hold it. The etchant is met in acidified HF. Clusters and etchants are crossed systematically, so this needn't be a workable etch, and one step's rate isn't a film's etch rate.", "cluster_smiles": "O[Si:1]([SiH3])([SiH3])[H:2]", "etchant_smiles": "[FH:3].[OH3+]", "numbered_atoms": "1 is the centre, 2 leaves it, and 3 or an atom like it attacks. Protons on N, O, S and halogens are free to move, so the names are of the starting forms.", "total_charge": 1, "method": {"search": "A learned potential (OrbMol-v2), with a correction for the solvent that we fitted to DFT, searched at random for the complexes, intermediates and saddles, with protons passing directly or by way of the other molecules. It kept only paths on which the named etchant breaks the named bond, though a water may bind the centre too, and which leave the cluster's other bonds whole. So an attack by another of the molecules, on another bond or on a capping group may be faster. Most of that search ran on a quicker network that we taught to copy the potential, which then refined the lowest. All structures are closed shells, so no path by way of radicals, or of the solid's own electrons and holes, was searched.", "structures_and_vibrations": "B3LYP-D4 in PySCF, in a C-PCM continuum of water with SMD's radii (but at least 2 Å for metals), then converged the lowest candidates, followed each saddle downhill to both its ends by relaxations in short steps, and gave the vibrations, by differences of its forces. Its basis is def2-SVP on H to F, and def2-TZVP on heavier atoms without the main groups' f functions, with diffuse functions on N, chalcogens and halogens. Every structure, vibration and energy here is from DFT or beyond. ", "energies": "Final energies are single points by PySCF, in the def2-TZVPD basis with density fitting, in SMD's continuum of water at 25 °C, with SMD18's radii for Br and I and at least 2 Å for each metal. Elements past Kr have def2's scalar-relativistic core potentials, and there is no other relativity, no spin–orbit coupling and no counterpoise correction. The second continuum is C-PCM, with 1.2 times the van der Waals radii (1.32 Å for H, and at least 2.4 Å for metals) and no surface tensions. The values in a vacuum are on the same structures. There most ions with two or more negative charges don't bind their last electrons, which only the basis holds in. CCSD(T) is a composite estimate of its basis limit in a vacuum, with ωB97M-V's solvation energy added: Hartree–Fock in quadruple zeta, MP2's correlation extrapolated from triple and quadruple zeta (both by PySCF), and Psi4's DLPNO-CCSD(T) less its local MP2 in triple zeta, with its normal cut-offs, but for a tight one on pairs and looser ones on triples. The bases are jun-cc-pV(n+d)Z for H, B to F and Al to Cl, cc-pwCVnZ for the d block, and aug-cc-pwCVnZ less its highest diffuse shell for the heavier p block, with core potentials from Cu on. The d block's outer cores and the heavier p block's d shells are correlated, and other cores are frozen. On 14 small reactions of ours, the local approximation was 0.014 eV (0.6% of their mean size) from canonical CCSD(T) on average, and at most 0.04 eV (3%), and bound every complex a little too weakly.", "charges_and_bond_orders": "Charges, Wiberg's bond orders (both in intrinsic atomic orbitals) and frontier levels are ωB97M-V's in SMD. Atoms are numbered by their lines in that point's own structure, and angles are in degrees.", "free_energies": "A free energy adds to each method's energy the zero-point and thermal terms of a rigid rotor and harmonic oscillator, with Grimme's free-rotor entropy for soft modes, at 1 mol/L. Each state is the lowest arrangement that was found for it, with no symmetry number or entropy of conformers, so values are for one bond. Changes of conformer and of hydrogen bonds, the moves of protons away from an intermediate's centre or within the reactants' and products' complexes, and a metal's uptake of water are all taken to be fast.", "barriers_and_rates": "The barrier is the largest rise in free energy along the path, from the separate reactants, their complex, or any intermediate that is reached before that rise's top. B3LYP-D4, with estimated thermal terms, judges which minima off the path are so reached. But where such a minimum seemed deep enough to raise the barrier, and its way in lay within about 30 kJ/mol of that top, ωB97M-V at 25 °C settles it for all methods. Every method's barrier is along the path that is lowest by ωB97M-V, which needn't be its own lowest. Rates are Eyring's, with no tunnelling or recrossing. The continuum is that of pure water at 25 °C at every temperature, which is a rough stand-in for a hot or concentrated bath, and its own entropy is counted in the energy. Bringing molecules together costs a gas's entropy here, so a barrier from the separate reactants probably grows too fast with temperature, by roughly 15 kJ/mol in 100 K, and these rates give no reliable activation energy."}, "known_errors": "These calculations missed their check against measurements, in every method. On 31 measured rates of molecules in water, ωB97M-V's barriers are 13 kJ/mol (17%) off on average, which is over a hundredfold in rate. It orders 49 of 53 clearly different pairs of molecules' rates rightly, but its differences are about as far off as the measured ones are large. Against 19 etch rates of Si, Ge and their compounds, each taken as one site's barrier, it's 27 kJ/mol (30%) off, and orders only 16 of 21 clear pairs rightly, so it doesn't predict selectivities. Its 22 activation energies are 30 kJ/mol (51%) too low on average. No molecule tested an oxidation, fluoride's attack on Si, or any bond of Si or Ge but Si–O, and nothing tested HfO₂, ZrO₂, a low-k film or any III–V compound but AlN. For Si–Si and Si–H bonds, ωB97M-V's barriers are 4 kJ/mol (5%) off on average against five etch rates of silicon, in baths with no oxidant. In our own tests, three new searches in place of the one, with an earlier and less thorough way of following them up, moved 102 barriers by 4 kJ/mol (6%) on average, 13 of them by over 10, and by at most 26. Converging and vibrating the structures again in a triple-zeta basis on every atom moved 21 smaller cases' barriers by 1.2 kJ/mol (1.4%) on average, and by at most 4. The forces leave out the grid's response. Adding it, on a finer grid, moved 34 structures' free energies by 0.3 kJ/mol on average (0.4% of a typical barrier), and by at most 3.", "separate_reactants": {"about": "The zero of every level is the cluster alone at 1 mol/L, and the etchant together with its waters at 1 mol/L, each in the continuum. That leaves out the coming together of HF and H₃O⁺ from a dilute bath, whose free energy is +21 kJ/mol by ωB97M-V at 1 mol/L, from three waters round each.", "cluster": {"centre": "Si2", "centre's_charge": 0.7, "centre's_neighbours": [{"atoms": "Si2–H6", "group": "H, which leaves", "length_ang": 1.486, "bond_order": 0.93, "charge": -0.14}, {"atoms": "Si2–O1", "group": "OH", "length_ang": 1.676, "bond_order": 0.74, "charge": -0.91, "hydrogen_bonds_accepted": 0, "angle_from_the_leaving_atom": 104}, {"atoms": "Si2–Si3", "group": "SiH₃", "length_ang": 2.355, "bond_order": 0.96, "charge": 0.35, "angle_from_the_leaving_atom": 110}, {"atoms": "Si2–Si4", "group": "SiH₃", "length_ang": 2.355, "bond_order": 0.96, "charge": 0.35, "angle_from_the_leaving_atom": 109}], "highest_filled_eV": -9.28, "lowest_empty_eV": 0.769}, "etchant_with_its_waters": {"molecules": "HF + H₃O⁺ + 3 H₂O", "highest_filled_eV": -12.274, "imaginary_modes_counted_as_real_per_cm": ["30i"]}}, "mechanism": "associative: the centre takes a new group, and the bond breaks afterwards", "lowest_path_found": [{"point": "the reactants' complex", "molecules": "Si₃H₈O + HF + H₃O⁺ + 3 H₂O", "free_energy_at_25_C_kJ_per_mol": {"ωB97M-V": 25.8, "PBE0-D3(BJ)": 23.0, "r²SCAN-D4": 25.0, "LC-ωPBE-D3(BJ)": 26.6, "CCSD(T)": 25.8, "ωB97M-V in C-PCM": 28.3}, "energy_without_thermal_terms_by_ωB97M-V_kJ_per_mol": -35.3, "centre": "Si2", "centre's_charge": 0.66, "centre's_neighbours": [{"atoms": "Si2–H5", "group": "H, which leaves", "length_ang": 1.49, "bond_order": 0.91, "charge": -0.14}, {"atoms": "Si2–O1", "group": "OH", "length_ang": 1.687, "bond_order": 0.71, "charge": -0.85, "hydrogen_bonds_accepted": 2, "angle_from_the_leaving_atom": 109}, {"atoms": "Si2–Si3", "group": "SiH₃", "length_ang": 2.352, "bond_order": 0.97, "charge": 0.37, "angle_from_the_leaving_atom": 110}, {"atoms": "Si2–Si4", "group": "SiH₃", "length_ang": 2.348, "bond_order": 0.98, "charge": 0.38, "angle_from_the_leaving_atom": 110}]}, {"point": "saddle 1", "what": "Between the two ends of its descents, Si2–F6 forms, H23 moves from F6 to O8 and H25 moves from O8 to O9.", "unstable_mode_per_cm": "166i", "that_mode_mostly_changes": ["O8–H23", "Si2–F6", "F6–H23"], "free_energy_at_25_C_kJ_per_mol": {"ωB97M-V": 37.8, "PBE0-D3(BJ)": 47.0, "r²SCAN-D4": 46.3, "LC-ωPBE-D3(BJ)": 40.0, "CCSD(T)": 45.1, "ωB97M-V in C-PCM": 36.8}, "energy_without_thermal_terms_by_ωB97M-V_kJ_per_mol": -15.3, "centre": "Si2", "centre's_charge": 0.59, "centre's_neighbours": [{"atoms": "Si2–H5", "group": "H, which leaves", "length_ang": 1.475, "bond_order": 0.93, "charge": -0.13}, {"atoms": "Si2–O1", "group": "OH₂", "length_ang": 1.817, "bond_order": 0.52, "charge": -0.71, "hydrogen_bonds_accepted": 0, "angle_from_the_leaving_atom": 98}, {"atoms": "Si2–Si3", "group": "SiH₃", "length_ang": 2.346, "bond_order": 0.98, "charge": 0.41, "angle_from_the_leaving_atom": 118}, {"atoms": "Si2–Si4", "group": "SiH₃", "length_ang": 2.344, "bond_order": 0.98, "charge": 0.42, "angle_from_the_leaving_atom": 116}, {"atoms": "Si2–F6", "group": "FH", "length_ang": 2.328, "bond_order": 0.15, "charge": -0.58, "hydrogen_bonds_accepted": 0, "angle_from_the_leaving_atom": 78}], "other_changing_bonds": [{"atoms": "F6–H23", "length_ang": 1.13, "bond_order": 0.42}, {"atoms": "O8–H23", "length_ang": 1.223, "bond_order": 0.41}], "other_imaginary_modes_counted_as_real_per_cm": ["62i", "6i"]}, {"point": "intermediate 1", "what": "an adduct", "molecules": "Si₃H₉OF + H₃O⁺ + 3 H₂O", "free_energy_at_25_C_kJ_per_mol": {"ωB97M-V": 12.3, "PBE0-D3(BJ)": 25.9, "r²SCAN-D4": 27.3, "LC-ωPBE-D3(BJ)": 18.4, "CCSD(T)": 15.7, "ωB97M-V in C-PCM": 16.3}, "energy_without_thermal_terms_by_ωB97M-V_kJ_per_mol": -45.2, "centre": "Si2", "centre's_charge": 0.69, "centre's_neighbours": [{"atoms": "Si2–H5", "group": "H, which leaves", "length_ang": 1.478, "bond_order": 0.93, "charge": -0.13}, {"atoms": "Si2–O1", "group": "OH₂", "length_ang": 2.41, "bond_order": 0.17, "charge": -0.75, "hydrogen_bonds_accepted": 0, "angle_from_the_leaving_atom": 77}, {"atoms": "Si2–Si3", "group": "SiH₃", "length_ang": 2.347, "bond_order": 0.98, "charge": 0.37, "angle_from_the_leaving_atom": 116}, {"atoms": "Si2–Si4", "group": "SiH₃", "length_ang": 2.347, "bond_order": 0.98, "charge": 0.38, "angle_from_the_leaving_atom": 116}, {"atoms": "Si2–F6", "group": "F", "length_ang": 1.717, "bond_order": 0.48, "charge": -0.6, "hydrogen_bonds_accepted": 1, "angle_from_the_leaving_atom": 98}]}, {"point": "saddle 2", "what": "Between the two ends of its descents, Si2–H5 breaks, H19 moves from O1 to O7 and H25 moves from O9 to H5.", "unstable_mode_per_cm": "871i", "that_mode_mostly_changes": ["O9–H25", "H5–H25"], "free_energy_at_25_C_kJ_per_mol": {"ωB97M-V": 67.3, "PBE0-D3(BJ)": 64.4, "r²SCAN-D4": 54.2, "LC-ωPBE-D3(BJ)": 71.1, "CCSD(T)": 74.6, "ωB97M-V in C-PCM": 70.2}, "energy_without_thermal_terms_by_ωB97M-V_kJ_per_mol": 21.3, "centre": "Si2", "centre's_charge": 0.97, "centre's_neighbours": [{"atoms": "Si2–H5", "group": "H, which leaves", "length_ang": 1.744, "bond_order": 0.38, "charge": -0.28}, {"atoms": "Si2–O1", "group": "OH₂", "length_ang": 1.745, "bond_order": 0.58, "charge": -0.72, "hydrogen_bonds_accepted": 0, "angle_from_the_leaving_atom": 83}, {"atoms": "Si2–Si3", "group": "SiH₃", "length_ang": 2.341, "bond_order": 0.94, "charge": 0.37, "angle_from_the_leaving_atom": 80}, {"atoms": "Si2–Si4", "group": "SiH₃", "length_ang": 2.344, "bond_order": 0.94, "charge": 0.35, "angle_from_the_leaving_atom": 85}, {"atoms": "Si2–F6", "group": "F", "length_ang": 1.691, "bond_order": 0.49, "charge": -0.64, "hydrogen_bonds_accepted": 0, "angle_from_the_leaving_atom": 172}], "other_changing_bonds": [{"atoms": "O1–H19", "length_ang": 1.051, "bond_order": 0.59}, {"atoms": "H5–H25", "length_ang": 1.011, "bond_order": 0.38}, {"atoms": "O7–H19", "length_ang": 1.45, "bond_order": 0.23}, {"atoms": "O9–H25", "length_ang": 1.217, "bond_order": 0.43}]}, {"point": "the products' complex", "molecules": "Si₃H₇OF + H₃O⁺ + H₂ + 3 H₂O", "free_energy_at_25_C_kJ_per_mol": {"ωB97M-V": -70.5, "PBE0-D3(BJ)": -57.7, "r²SCAN-D4": -66.0, "LC-ωPBE-D3(BJ)": -60.7, "CCSD(T)": -73.1, "ωB97M-V in C-PCM": -70.6}, "energy_without_thermal_terms_by_ωB97M-V_kJ_per_mol": -111.2, "centre": "Si2", "centre's_charge": 1.08, "centre's_neighbours": [{"atoms": "Si2–H5", "group": "H₂, which leaves", "length_ang": 4.563, "bond_order": 0, "charge": 0.01}, {"atoms": "Si2–O1", "group": "OH", "length_ang": 1.649, "bond_order": 0.8, "charge": -0.88, "hydrogen_bonds_accepted": 1}, {"atoms": "Si2–Si3", "group": "SiH₃", "length_ang": 2.351, "bond_order": 0.95, "charge": 0.37}, {"atoms": "Si2–Si4", "group": "SiH₃", "length_ang": 2.358, "bond_order": 0.94, "charge": 0.35}, {"atoms": "Si2–F6", "group": "F", "length_ang": 1.654, "bond_order": 0.57, "charge": -0.58, "hydrogen_bonds_accepted": 1}], "imaginary_modes_counted_as_real_per_cm": ["22i"]}], "barrier": {"at_25_C_kJ_per_mol": {"ωB97M-V": 67.3, "PBE0-D3(BJ)": 64.4, "r²SCAN-D4": 54.2, "LC-ωPBE-D3(BJ)": 71.1, "CCSD(T)": 74.6, "ωB97M-V in C-PCM": 70.2}, "range_over_the_methods_kJ_per_mol": 20.4, "that_range_as_percent_of_ωB97M-V's_barrier": 30, "by_ωB97M-V_it_runs": "from the separate reactants to saddle 2", "its_parts_by_ωB97M-V_kJ_per_mol": {"energy_in_a_vacuum": -11.4, "the_continuum": 32.7, "zero_point_energy": -2.4, "thermal_enthalpy": 3.3, "minus_T_times_entropy": 45.1}, "the_same_rise_by_the_structures'_B3LYP-D4_kJ_per_mol": 78.1}, "rates": [{"celsius": 25, "barrier_by_ωB97M-V_kJ_per_mol": 67.3, "log10_of_the_rate_per_second_with_1_mol_per_L_of_etchant_with_its_parts_together": {"ωB97M-V": 1.0, "PBE0-D3(BJ)": 1.5, "r²SCAN-D4": 3.3, "LC-ωPBE-D3(BJ)": 0.3, "CCSD(T)": -0.3, "ωB97M-V in C-PCM": 0.5}}, {"celsius": 80, "barrier_by_ωB97M-V_kJ_per_mol": 76.2, "log10_of_the_rate_per_second_with_1_mol_per_L_of_etchant_with_its_parts_together": {"ωB97M-V": 1.6, "PBE0-D3(BJ)": 2.0, "r²SCAN-D4": 3.5, "LC-ωPBE-D3(BJ)": 1.0, "CCSD(T)": 0.5, "ωB97M-V in C-PCM": 1.2}}], "another_path": {"mechanism": "associative: the centre takes a new group, and the bond breaks afterwards", "points": ["the reactants' complex", {"point": "saddle 3", "what": "Between the two ends of its descents, Si2–F6 forms, H18 moves from F6 to O7 and H20 moves from O7 to O9.", "unstable_mode_per_cm": "393i", "that_mode_mostly_changes": ["O9–H20", "O7–H20"], "free_energy_at_25_C_kJ_per_mol": {"ωB97M-V": 70.1, "PBE0-D3(BJ)": 72.3, "r²SCAN-D4": 65.8, "LC-ωPBE-D3(BJ)": 75.0, "CCSD(T)": 80.8, "ωB97M-V in C-PCM": 85.7}, "energy_without_thermal_terms_by_ωB97M-V_kJ_per_mol": 5.7, "note": "By ωB97M-V, with the thermal terms, it lies under a neighbouring minimum, and so is no barrier from that side.", "centre": "Si2", "centre's_charge": 0.76, "centre's_neighbours": [{"atoms": "Si2–H5", "group": "H, which leaves", "length_ang": 1.543, "bond_order": 0.79, "charge": -0.27}, {"atoms": "Si2–O1", "group": "OH", "length_ang": 1.76, "bond_order": 0.6, "charge": -0.8, "hydrogen_bonds_accepted": 2, "angle_from_the_leaving_atom": 90}, {"atoms": "Si2–Si3", "group": "SiH₃", "length_ang": 2.349, "bond_order": 0.95, "charge": 0.35, "angle_from_the_leaving_atom": 94}, {"atoms": "Si2–Si4", "group": "SiH₃", "length_ang": 2.349, "bond_order": 0.95, "charge": 0.34, "angle_from_the_leaving_atom": 93}, {"atoms": "Si2–F6", "group": "F", "length_ang": 1.881, "bond_order": 0.31, "charge": -0.63, "hydrogen_bonds_accepted": 1, "angle_from_the_leaving_atom": 173}], "other_changing_bonds": [{"atoms": "F6–H18", "length_ang": 1.508, "bond_order": 0.15}, {"atoms": "O7–H20", "length_ang": 1.169, "bond_order": 0.46}, {"atoms": "O9–H20", "length_ang": 1.254, "bond_order": 0.38}]}, {"point": "intermediate 2", "what": "an adduct", "molecules": "Si₃H₈OF⁻ + 2 H₃O⁺ + 2 H₂O", "free_energy_at_25_C_kJ_per_mol": {"ωB97M-V": 72.6, "PBE0-D3(BJ)": 77.0, "r²SCAN-D4": 71.8, "LC-ωPBE-D3(BJ)": 80.0, "CCSD(T)": 80.7}, "energy_without_thermal_terms_by_ωB97M-V_kJ_per_mol": -3.1, "centre": "Si2", "centre's_charge": 0.79, "centre's_neighbours": [{"atoms": "Si2–H5", "group": "H, which leaves", "length_ang": 1.549, "bond_order": 0.78, "charge": -0.28}, {"atoms": "Si2–O1", "group": "OH", "length_ang": 1.777, "bond_order": 0.57, "charge": -0.78, "hydrogen_bonds_accepted": 2, "angle_from_the_leaving_atom": 88}, {"atoms": "Si2–Si3", "group": "SiH₃", "length_ang": 2.351, "bond_order": 0.95, "charge": 0.33, "angle_from_the_leaving_atom": 92}, {"atoms": "Si2–Si4", "group": "SiH₃", "length_ang": 2.35, "bond_order": 0.95, "charge": 0.34, "angle_from_the_leaving_atom": 92}, {"atoms": "Si2–F6", "group": "F", "length_ang": 1.814, "bond_order": 0.36, "charge": -0.65, "hydrogen_bonds_accepted": 1, "angle_from_the_leaving_atom": 172}]}, {"point": "saddle 4", "what": "Between the two ends of its descents, Si2–H5 breaks and H25 moves from O9 to H5.", "unstable_mode_per_cm": "861i", "that_mode_mostly_changes": ["H5–H25", "O9–H25"], "free_energy_at_25_C_kJ_per_mol": {"ωB97M-V": 67.3, "PBE0-D3(BJ)": 63.6, "r²SCAN-D4": 54.8, "LC-ωPBE-D3(BJ)": 73.8, "CCSD(T)": 75.7, "ωB97M-V in C-PCM": 79.1}, "energy_without_thermal_terms_by_ωB97M-V_kJ_per_mol": 8.9, "note": "By ωB97M-V, with the thermal terms, it lies under a neighbouring minimum, and so is no barrier from that side.", "centre": "Si2", "centre's_charge": 0.99, "centre's_neighbours": [{"atoms": "Si2–H5", "group": "H, which leaves", "length_ang": 1.751, "bond_order": 0.37, "charge": -0.29}, {"atoms": "Si2–O1", "group": "OH", "length_ang": 1.712, "bond_order": 0.65, "charge": -0.83, "hydrogen_bonds_accepted": 1, "angle_from_the_leaving_atom": 85}, {"atoms": "Si2–Si3", "group": "SiH₃", "length_ang": 2.343, "bond_order": 0.93, "charge": 0.34, "angle_from_the_leaving_atom": 80}, {"atoms": "Si2–Si4", "group": "SiH₃", "length_ang": 2.345, "bond_order": 0.93, "charge": 0.34, "angle_from_the_leaving_atom": 82}, {"atoms": "Si2–F6", "group": "F", "length_ang": 1.706, "bond_order": 0.48, "charge": -0.64, "hydrogen_bonds_accepted": 0, "angle_from_the_leaving_atom": 177}], "other_changing_bonds": [{"atoms": "H5–H25", "length_ang": 1.032, "bond_order": 0.36}, {"atoms": "O9–H25", "length_ang": 1.194, "bond_order": 0.45}]}, "the products' complex"], "barrier_at_25_C_kJ_per_mol": {"ωB97M-V": 72.6, "PBE0-D3(BJ)": 77.0, "r²SCAN-D4": 71.8, "LC-ωPBE-D3(BJ)": 80.0, "CCSD(T)": 80.8}}, "net_reaction": {"about": "That bond's reaction with the neutral reagent, between separate molecules in the continuum with no explicit water, each at 1 mol/L but for water, which is pure. Against eight measured equilibria, ωB97M-V's net reactions are 28 kJ/mol (109%) too favourable for the four in which HF replaces a borate's OH, and 6 (47%) off on average for the rest. Against the NBS tables (Wagman et al., J. Phys. Chem. Ref. Data 11, Suppl. 2, 1982), ωB97M-V in SMD hydrates a lone HF 14 kJ/mol (43%) too weakly, and a water 4 kJ/mol (16%) too strongly, which by itself makes the side with HF too high.", "smiles": "F + O[SiH]([SiH3])[SiH3] >> O[Si](F)([SiH3])[SiH3] + [H][H]", "free_energy_at_25_C_kJ_per_mol": {"ωB97M-V": -107.1, "PBE0-D3(BJ)": -96.2, "r²SCAN-D4": -111.8, "LC-ωPBE-D3(BJ)": -101.3, "CCSD(T)": -104.6, "ωB97M-V in C-PCM": -111.8}, "energy_without_thermal_terms_by_ωB97M-V_kJ_per_mol": -104.1}, "other_saddles_or_held_points": {"about": "These are the structures' own B3LYP-D4 energies, with no thermal terms, above the reactants' complex. None is on the paths above.", "list": [{"between": ["the reactants' complex", "the products' complex"], "is_a_saddle": true, "energy_kJ_per_mol": 81.2, "changing_bonds_ang": ["Si–H 1.79", "Si–F 1.75", "H–H 1.05", "O–H 1.41", "O–H 1.19", "O–H 1.02", "O–H 1.08", "O–H 1.56"]}]}, "starts_in_the_search": 9371, "series": ["Si–H, with OH or SiH₃ on the centre, in which what changes is the number of SiH₃ groups on the centre", "M(OH)–H with two M′H₃ groups, in which what changes is the elements M and M′", "Si(SiH₃)(OH)R–H, in which what changes is the group R on the centre", "Si(SiH₃)₂(OH)–H with each etchant"], "structures_ang": {"the separate cluster": ["O -0.884 -1.201 -1.616", "Si -0.354 0.138 -0.758", "Si -1.498 0.364 1.288", "Si 1.972 0.069 -0.392", "H -0.777 -2.074 -1.207", "H -0.682 1.289 -1.640", "H -1.045 1.600 1.982", "H -2.969 0.446 1.080", "H -1.213 -0.800 2.169", "H 2.719 -0.046 -1.674", "H 2.406 1.311 0.303", "H 2.326 -1.096 0.463"], "the reactants' complex": ["O -0.433 0.260 -0.167", "Si -1.201 -0.082 -1.630", "Si -1.466 -2.410 -1.840", "Si 0.188 0.826 -3.290", "H -2.536 0.579 -1.653", "F 1.309 2.344 2.840", "O 1.171 -0.230 2.920", "O 0.634 2.633 0.576", "O -1.325 -0.658 2.236", "O 2.071 -0.683 0.606", "H -0.845 -0.077 0.670", "H -2.168 -2.734 -3.110", "H -2.257 -2.951 -0.702", "H -0.134 -3.071 -1.846", "H -0.422 0.600 -4.626", "H 0.369 2.287 -3.080", "H 1.520 0.169 -3.249", "H 1.024 2.492 1.828", "H 0.188 -0.424 2.780", "H 1.248 0.769 2.995", "H 1.618 -0.477 2.007", "H 0.241 1.776 0.260", "H 1.400 2.802 0.002", "H -1.635 -1.578 2.265", "H -2.009 -0.135 2.686", "H 2.198 -1.621 0.390", "H 1.251 -0.409 0.135"], "saddle 1": ["O -1.259 1.211 -0.130", "Si -0.216 -0.156 -0.720", "Si 1.768 1.024 -1.136", "Si -1.400 -0.946 -2.582", "H -0.294 -0.995 0.491", "F 1.225 -1.906 -1.247", "O -0.003 1.737 2.098", "O 2.267 -2.382 0.808", "O 1.878 -0.428 2.545", "O -3.791 0.965 -0.056", "H -0.916 1.552 0.757", "H 2.118 0.879 -2.572", "H 2.887 0.501 -0.315", "H 1.590 2.470 -0.837", "H -0.493 -0.993 -3.755", "H -1.918 -2.311 -2.312", "H -2.545 -0.050 -2.894", "H -0.553 1.770 2.898", "H 1.243 0.299 2.367", "H 0.480 2.580 2.090", "H -4.146 0.878 -0.956", "H 1.889 -3.183 1.207", "H 1.724 -2.162 -0.266", "H -2.286 1.103 -0.085", "H 2.098 -1.628 1.459", "H -4.068 0.155 0.403", "H 2.718 0.017 2.741"], "intermediate 1": ["O -1.485 2.101 1.381", "Si 0.245 0.462 1.022", "Si 0.844 1.942 -0.699", "Si -1.659 -0.878 0.726", "H 0.509 0.929 2.399", "F 1.502 -0.703 0.914", "O -0.314 4.340 2.365", "O 0.547 -4.473 -0.740", "O 1.638 -2.231 -1.251", "O -0.067 -0.899 -2.586", "H -2.049 2.384 0.644", "H -0.324 2.227 -1.571", "H 1.939 1.381 -1.535", "H 1.314 3.230 -0.121", "H -1.282 -2.243 0.272", "H -2.410 -1.005 2.004", "H -2.560 -0.274 -0.289", "H 1.701 -1.718 -0.406", "H 0.568 4.392 1.961", "H -1.100 2.935 1.759", "H -0.143 4.294 3.319", "H 1.123 -5.094 -0.262", "H -0.213 -4.327 -0.153", "H 1.219 -3.149 -1.024", "H 0.961 -1.716 -1.841", "H -0.800 -1.446 -2.914", "H 0.296 -0.461 -3.373"], "saddle 2": ["O 0.307 -1.044 -0.972", "Si 1.102 0.502 -0.815", "Si 0.663 2.107 -2.462", "Si 1.763 1.075 1.360", "H -0.486 1.017 -0.313", "F 2.535 -0.166 -1.413", "O -1.855 -1.767 0.053", "O 1.449 -3.209 -1.685", "O -2.084 1.440 1.182", "O -1.826 -0.739 2.625", "H 0.817 -1.888 -1.268", "H 1.791 2.356 -3.401", "H 0.326 3.383 -1.776", "H -0.521 1.685 -3.259", "H 1.304 2.461 1.648", "H 3.231 1.001 1.583", "H 1.097 0.162 2.331", "H -2.486 -0.989 3.293", "H -0.620 -1.299 -0.547", "H -2.621 -1.345 -0.369", "H -2.026 0.675 1.836", "H 2.216 -3.432 -1.132", "H 1.797 -3.170 -2.591", "H -1.814 2.245 1.660", "H -1.212 1.210 0.365", "H -1.885 -1.482 0.996", "H -0.963 -0.791 3.070"], "the products' complex": ["O -0.787 -1.040 -0.024", "Si 0.608 -1.009 -0.903", "Si 0.052 -1.583 -3.114", "Si 2.328 -2.194 0.189", "H -1.406 2.758 -2.509", "F 1.117 0.565 -0.954", "O -2.460 1.192 0.092", "O 1.237 2.454 1.182", "O -1.015 1.698 2.134", "O -0.559 -0.843 2.686", "H -0.726 -1.059 0.966", "H -0.357 -3.010 -3.159", "H 1.231 -1.382 -3.995", "H -1.070 -0.730 -3.583", "H 1.983 -3.638 0.228", "H 2.471 -1.684 1.578", "H 3.610 -2.014 -0.539", "H 0.324 -1.065 3.027", "H 1.258 3.378 0.884", "H -2.296 1.793 -0.653", "H -0.837 0.762 2.461", "H -1.991 0.360 -0.144", "H 1.337 1.918 0.373", "H -0.117 2.051 1.774", "H -1.115 2.056 -2.566", "H -1.633 1.579 1.311", "H -1.188 -1.312 3.258"], "saddle 3": ["O -1.161 0.341 -0.727", "Si -0.590 -1.321 -0.816", "Si -1.563 -3.008 0.497", "Si 1.357 -1.776 -2.050", "H -1.523 -1.580 -2.018", "F 0.437 -0.792 0.668", "O 1.976 1.189 0.659", "O -1.731 1.430 1.493", "O 0.776 2.197 -1.173", "O 0.284 2.533 2.507", "H -1.890 0.498 -1.349", "H -0.761 -3.476 1.663", "H -2.875 -2.540 1.035", "H -1.853 -4.198 -0.355", "H 1.612 -0.670 -3.020", "H 2.608 -1.952 -1.259", "H 1.155 -3.014 -2.857", "H 1.456 0.318 0.719", "H 2.915 0.983 0.509", "H 1.498 1.723 -0.264", "H 1.071 2.164 2.058", "H -2.405 2.114 1.324", "H -1.485 0.991 0.583", "H -0.006 1.580 -1.152", "H 1.202 2.072 -2.038", "H -0.887 1.893 1.919", "H 0.385 2.302 3.445"], "intermediate 2": ["O -0.989 0.046 -0.710", "Si -0.339 -1.593 -0.486", "Si 1.646 -2.216 -1.580", "Si -1.374 -3.132 0.959", "H -1.202 -2.053 -1.687", "F 0.551 -0.818 0.892", "O 2.446 1.001 0.544", "O -1.866 1.440 1.191", "O 0.741 2.044 -0.965", "O -0.590 3.645 0.693", "H -1.639 0.072 -1.431", "H 1.475 -3.578 -2.163", "H 1.911 -1.295 -2.725", "H 2.886 -2.236 -0.752", "H -1.508 -4.446 0.265", "H -0.694 -3.381 2.262", "H -2.762 -2.681 1.280", "H 1.870 0.230 0.773", "H 3.231 0.630 0.109", "H 1.538 1.672 -0.384", "H -1.134 4.371 0.343", "H -1.398 2.338 1.087", "H -1.511 0.815 0.423", "H 0.297 2.755 -0.414", "H 0.080 1.283 -0.990", "H -1.602 1.058 2.049", "H -0.064 4.030 1.416"], "saddle 4": ["O 0.796 -0.986 -1.358", "Si 1.703 0.416 -0.980", "Si 1.219 2.379 -2.164", "Si 2.624 0.541 1.172", "H 0.255 0.929 -0.140", "F 3.064 -0.128 -1.855", "O -1.090 -2.131 -0.141", "O -3.156 -0.556 -0.583", "O -1.558 0.799 1.145", "O -0.823 -1.486 2.399", "H 1.272 -1.624 -1.914", "H 1.108 3.496 -1.186", "H -0.100 2.244 -2.844", "H 2.220 2.771 -3.197", "H 4.101 0.352 1.242", "H 2.001 -0.491 2.050", "H 2.301 1.873 1.753", "H -1.371 -1.941 3.060", "H -0.303 -1.655 -0.631", "H -1.926 -1.617 -0.373", "H -2.256 0.431 0.539", "H -4.043 -0.858 -0.325", "H -3.249 -0.201 -1.483", "H -1.336 0.046 1.758", "H -0.588 0.877 0.453", "H -0.951 -1.995 0.849", "H 0.082 -1.485 2.754"]}, "run_times": ["search by a learned potential (OrbMol-v2) plus a model of solvation (27 atoms): 690 s on 32 vCPUs (AMD EPYC).", "convergence of saddles, with the descents to their ends, by B3LYP-D4 in C-PCM water, in PySCF, 5 runs (27 atoms): 526 to 1,041 s each on 8 vCPUs (AMD EPYC).", "relaxation of the lowest candidates by B3LYP-D4 in C-PCM water, in PySCF, 5 runs (27 atoms): 149 to 452 s each on 8 vCPUs (AMD EPYC).", "vibrations by B3LYP-D4 in C-PCM water, in PySCF, 8 runs (27 atoms): 601 to 944 s each on 16 vCPUs (AMD EPYC, Intel Xeon).", "def2-TZVPD single points in PySCF, in four functionals in SMD water, and in ωB97M-V also in C-PCM and a vacuum, 16 runs (2 to 27 atoms): 5 to 993 s each on 4 vCPUs (AMD EPYC).", "search by a learned potential (OrbMol-v2) plus a model of solvation, 3 runs (12 to 15 atoms): 17 to 392 s each on 16 vCPUs (AMD EPYC, Intel Xeon).", "relaxation of the lowest candidates by B3LYP-D4 in C-PCM water, in PySCF, 5 runs (2 to 15 atoms): 12 to 165 s each on 4 vCPUs (AMD EPYC, Intel Xeon).", "vibrations by B3LYP-D4 in C-PCM water, in PySCF, 5 runs (2 to 15 atoms): 4 to 311 s each on 4 vCPUs (AMD EPYC).", "search by a learned potential (OrbMol-v2) plus a model of solvation, 2 runs (2 atoms): 11 to 13 s each on 4 vCPUs (AMD EPYC)."]}